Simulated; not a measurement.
{"formula": "Na3Cr2PuS6", "space_group": "C2/m", "property": "effective masses", "method": {"name": "r²SCAN without spin–orbit coupling or phonons, as the bare bands' conductivity masses, averaged over each edge's carriers at 300 K", "program": "The DFT code and BoltzTraP2 26.3.1"}, "notes": ["A carrier's mass is the harmonic mean over directions.", "The distance to the next band is the least at one k-point, among the states within 0.1 eV of the edge.", "A density-of-states mass is that of one band with both spins which would hold as many carriers.", "The moments are held in their order, which a real crystal may have lost at 300 K. Another order, even of nearly the same energy, can halve or double a heavy mass.", "In reality an actinide's 5f bands are much changed by spin–orbit coupling and by correlation, which are left out, so the figures for any edge that is made of them are only a rough guide.", "Coordinates of k are in the reciprocal axes of the conventional cell.", "The remaining notes are on the crystal's structure and ground state.", "A partly filled 5f shell has several states in r²SCAN, and a calculation can end in one that is up to 0.1 eV per atom above the lowest, with another gap and another ranking of the magnetic orders.", "r²SCAN puts the filled 5f levels of plutonium too high and the empty ones too low, so the real gap may be much wider than r²SCAN's.", "The ground state's two gaps alone don't show whether spin–orbit coupling has inverted the bands.", "With spin–orbit coupling a gap in r²SCAN is usually too narrow, unless the bands are inverted, so it needn't be nearer the real one than the gap without.", "r²SCAN can choose the wrong magnetic order, or give one to a crystal that really has none."], "caution": "Some of these results are doubtful; see the notes after them.", "structure": {"cell": {"a": 6.419, "b": 11.173, "c": 6.971, "beta": 108.49}, "sites": [["Na", "2a", 0, 0, 0], ["Na", "4g", 0, 0.339, 0], ["Cr", "4h", 0, 0.1672, 0.5], ["Pu", "2d", 0, 0.5, 0.5], ["S", "4i", 0.2066, 0, 0.7149], ["S", "8j", 0.2465, 0.1827, 0.2897]], "relaxed_in": "r²SCAN", "starting_structure": "a calculated one from the Alexandria database"}, "values": {"electron_mass_mₑ": 1.5, "electron_masses_by_direction_mₑ": {"along b": 1.1, "at 7° from [101]": 1.2, "at 2° from [10−1]": 3.7}, "electron_density_of_states_mass_mₑ": 1.2, "effective_density_of_conduction_states_at_300_K_per_cm3": 3.4e+19, "conduction_bottom_at": "near k = (0.07, 1, 0.43)", "distance_to_the_next_conduction_band_of_its_spin_eV": 0.16, "distance_to_the_conduction_bottom_of_the_other_spin_eV": 0.67, "hole_mass_mₑ": 3.9, "hole_masses_by_direction_mₑ": {"at 12° from a": 2.0, "at 12° from the normal to the ab plane": 5.0, "along b": 16}, "hole_density_of_states_mass_mₑ": 3.1, "effective_density_of_valence_states_at_300_K_per_cm3": 1.4e+20, "valence_top_at": "Γ", "distance_to_the_next_valence_band_of_its_spin_eV": 0.21, "distance_to_the_valence_top_of_the_other_spin_eV": 1.56}, "ground_state": {"method": "r²SCAN", "program": "dft", "energy_above_hull_meV_per_atom": 44, "magnetic_order": "ferromagnetic", "kind_of_order_is_decided_in_this_method": false}, "notes_on_the_results": {"notes": ["Spin–orbit coupling, which is left out, takes much of r²SCAN's gap, so the real masses may be far from these, and even several times lighter.", "The gap of these bands, 0.36 eV, is well under HSE06's, 1.60, so their edges may be other states than the real ones, or have other shapes.", "The real crystal may be a metal, without these band edges.", "The remaining notes are on the crystal's structure and ground state.", "The ground state's moments on plutonium are the spins alone, without the orbital moments that spin–orbit coupling brings. The real moments on plutonium, and their order, may be quite different, or they may vanish.", "The magnetic order is undecided, since the lowest states are too close to rank with confidence.", "The gap depends on the order: in r²SCAN and on the same k-points, another state, with opposed spins and no net moment, has a gap that is 0.16 eV wider."], "on_the_method": {"known_error": "We have no test on magnets or on bands as narrow as its holes', whose masses depend strongly on the functional, and whose real carriers often hop as small polarons."}}, "run_times": {"this_property": ["r²SCAN single point with band energies, 6 runs (12 atoms, 192 k-points, spin-polarised): from 45 s (bands at 320 k-points) to 81 s (bands at 77 k-points) on 16 vCPUs, summing to 6.1 min.", "BoltzTraP2, band interpolation and Boltzmann transport (12 atoms, 7 bands, 546 irreducible k-points): 9 s on 4 vCPUs (AMD EPYC).", "Together these used 98 vCPU-minutes."]}}